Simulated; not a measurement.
{"property": "how strain changes a point defect's energies", "host": "C54 TiSi2", "formula": "TiSi2", "defect": "Zn on a site of Ti", "symbol": "Zn_Ti", "method": "Plane-wave PAW DFT, in a supercell of 96 sites with 4×4×4 k-points, Methfessel–Paxton smearing of 0.2 eV and the defect's own symmetry, at 0 K and without vibrations, dispersion or spin–orbit coupling. It started on that site and was rattled and relaxed, and no other site was searched. PBEsol relaxed the atoms to 0.005 eV/Å without strain, and to 0.01 at each strain of the series. r²SCAN and RPBE each moved the atoms again, without strain. Each method has its own lattice and elastic constants, and its cutoff's middle is 390 eV in PBEsol, 450 eV in r²SCAN and 390 eV in RPBE. Each relaxed cell was searched for lower electronic states of that symmetry. A strained one starts from the unstrained structure and magnetic order, so another form may come lower under strain. Dipoles come from the stress less the perfect supercell's, averaged over the defect's own symmetry.", "known_error": "On about 4×4×4 k-points the main method (PBEsol, or RPBE in Fe, Co and Ni) missed 63 measured volumes of solutes and vacancies in elemental metals by just over 25% of their mean size on average, with every clear sign right, which narrowly fails a mark that was set beforehand. It was worst in iron and for both vacancies that were checked, whose contractions came out about twice the measured ones. No compound was checked. The series' departures from straight lines depend on the k-mesh, and are unsure.", "definitions": "Strain and stress are positive in tension. The conventional cell's a lies along x and its b in the plane of x and y, and tensors are listed as xx, yy, zz, yz, xz and xy. The elastic dipole is minus the formation energy's slope in the strain, with the atoms' chemical potentials fixed. The relaxation volume is that energy's slope in the pressure, where 1 Å³ is 6.24 meV/GPa. It's the crystal's change of volume at a fixed number of sites. An atom's listed neighbours are only its nearest, and may leave out bonds that are over about a tenth longer. Under biaxial strain the crystal is a film on the named plane with a free face, and under uniaxial stress a bar along the named direction with free sides, both by linear elasticity.", "notes": ["In this host the slopes under biaxial strain or uniaxial stress may depend on the k-mesh. In three of eight repeats on a finer k-mesh in non-cubic metals, a single defect's slope under biaxial strain or uniaxial stress moved by 12 to 17%, while its volume held."], "host_crystal": {"space_group": "Fddd", "a_b_c_Å": {"PBEsol": [4.761, 8.179, 8.499], "r²SCAN": [4.779, 8.228, 8.52], "RPBE": [4.836, 8.321, 8.611]}, "volume_per_atom_Å3": {"PBEsol": 13.79, "r²SCAN": 13.96, "RPBE": 14.44}, "bulk_modulus_GPa": {"PBEsol": 151, "r²SCAN": 147, "RPBE": 133}, "elastic_constants_in_PBEsol_GPa": {"C11": 336, "C12": 31, "C13": 87, "C22": 338, "C23": 27, "C33": 428, "C44": 76, "C55": 111, "C66": 124}}, "structure_in_PBEsol": {"point_group_within_0.04_Å": "222", "in_words": "One Zn has 4 Si at 2.59 Å and 6 Si at 2.83 to 2.87 Å, and lies on a site of Ti, which in the perfect crystal has 10 neighbours at a mean 2.66 Å.", "nearest_atoms_Å": ["Zn 0.00 0.00 0.00", "Si -1.20 0.76 -2.17", "Si 1.20 0.76 2.17", "Si -1.20 -0.76 2.17", "Si 1.20 -0.76 -2.17", "Si -2.46 -1.40 -0.03", "Si -2.46 1.40 0.03", "Si 2.46 -1.40 0.03", "Si 2.46 1.40 -0.03", "Si 0.00 -2.87 0.00", "Si 0.00 2.87 0.00"]}, "Bader_charges_and_volumes_in_PBEsol": "Zn +0.17 e and 13.0 Å³; the perfect host's Si -0.54 e and 15.6 Å³; the perfect host's Ti +1.08 e and 10.2 Å³", "elastic_dipole_eV": {"PBEsol": [-1.6, 2.1, 4.7, 0.0, 0.0, 0.0], "r²SCAN": [-1.8, 3.1, 4.5, 0.0, 0.0, 0.0], "RPBE": [-0.9, 3.2, 4.8, 0.0, 0.0, 0.0]}, "relaxation_volume_Å3": {"PBEsol": 1.6, "r²SCAN": 1.9, "RPBE": 2.6}, "slopes_of_the_formation_energy": {"meV_per_%_of_biaxial_strain": {"(0 0 1)": {"PBEsol": 7, "r²SCAN": -1, "RPBE": -10}}, "meV_per_%_of_strain_under_uniaxial_stress": {"[1 0 0]": {"PBEsol": 27, "r²SCAN": 28, "RPBE": 21}}}, "agreement_of_the_methods": "Each of the defect's volumes and slopes has 3 methods. Of the 3 that aren't close to zero, they differ on the sign of 1 (the biaxial slope for the defect on (0 0 1)), and their range is a median 39% of the largest size.", "series_in_PBEsol": {"hydrostatic_pressure": {"volume_change_%": [-1.5, 0.0, 1.5], "pressure_GPa": [2.35, 0.0, -2.19], "defect": {"change_in_formation_energy_meV": [21, 0, -25], "mean_distance_from_Zn_to_its_10_nearest_Si_Å": [2.724, 2.742, 2.76]}}, "biaxial_strain_on_(0 0 1)": {"strain_%": [-2.0, -1.0, 0.0, 1.0, 2.0], "stress_GPa": [-7.89, -3.73, 0.0, 3.33, 6.28], "volume_change_per_unit_strain": 1.73, "defect": {"change_in_formation_energy_meV": [-68, -21, 0, -6, -34], "mean_distance_from_Zn_to_its_10_nearest_Si_Å": [2.697, 2.718, 2.742, 2.767, 2.792]}}, "uniaxial_stress_along_[1 0 0]": {"strain_%": [-1.0, 0.0, 1.0], "stress_GPa": [-3.27, 0.0, 3.06], "volume_change_per_unit_strain": 0.73, "defect": {"change_in_formation_energy_meV": [-32, 0, 21], "mean_distance_from_Zn_to_its_10_nearest_Si_Å": [2.731, 2.742, 2.753]}}}, "run_times": ["PBEsol relaxation, in the DFT code (96 atoms): 13 s on 32 vCPUs (AMD EPYC).", "PBEsol relaxation and search for lower states of the perfect supercell, in the DFT code (96 atoms): 91 s on 32 vCPUs (AMD EPYC).", "PBEsol relaxation and search for lower states, in the DFT code (96 atoms): 213 s on 32 vCPUs (Intel Xeon).", "PBEsol relaxations and searches for lower states under strain of the perfect supercell, in the DFT code, 3 runs (96 atoms): 197 to 378 s each on 32 vCPUs (AMD EPYC).", "PBEsol relaxations and searches for lower states under strain, in the DFT code, 3 runs (96 atoms): 336 to 1,052 s each on 32 vCPUs (Intel Xeon).", "r²SCAN relaxation and search for lower states of the perfect supercell, in the DFT code (96 atoms): 160 s on 32 vCPUs (AMD EPYC).", "r²SCAN relaxation and search for lower states, in the DFT code (96 atoms): 183 s on 32 vCPUs (AMD EPYC).", "RPBE relaxation and search for lower states of the perfect supercell, in the DFT code (96 atoms): 89 s on 32 vCPUs (AMD EPYC).", "RPBE relaxation and search for lower states, in the DFT code (96 atoms): 120 s on 32 vCPUs (AMD EPYC)."]}